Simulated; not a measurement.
{"formula": "ZnGaAl", "space_group": "Amm2", "property": "Bader charges", "method": {"name": "r²SCAN, with Bader's analysis of the density", "program": "our DFT code", "known_error": "In our tests on over 100 crystals, our DFT code's and VASP's mean charges of an element differed by 0.01 e in the median, and by about 0.3 e at most, in perchlorates, where our DFT code's match a calculation with all the electrons."}, "notes": ["A Bader charge is not an oxidation state: in a salt it's usually smaller, and in an alloy it also counts how the atoms share the space.", "Our own script averages the atoms' charges, and gives any maximum of the density on a bond between two like atoms of a non-metal or metalloid to those atoms.", "Electrons between the atoms, as in an electride, count as an atom's unless the density has a maximum there."], "structure": {"cell": {"a": 2.845, "b": 2.896, "c": 11.868}, "sites": [["Zn", "2a", 0, 0, 0], ["Ga", "2a", 0, 0, 0.3156], ["Al", "2b", 0.5, 0, 0.6521]], "relaxed_in": "r²SCAN", "starting_structure": "a calculated one from the Alexandria database"}, "values": {"mean_charges_e": {"Zn": -0.3, "Ga": -0.37, "Al": 0.67}, "mean_basin_volumes_Å3": {"Zn": 17.0, "Ga": 18.9, "Al": 12.9}}, "ground_state": {"method": "r²SCAN", "program": "our DFT code", "energy_above_hull_meV_per_atom": 59, "magnetic_order": "none"}, "run_times": {"this_property": ["Our DFT code, r²SCAN single point with Bader charges (3 atoms, 4,096 k-points): 37 s on 4 vCPUs (Intel Xeon)."]}}